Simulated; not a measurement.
{"reaction": "Co(tfac)3 → Co(tfac)2 + tfac", "what": "Loss of tfac from tris(trifluoroacetylacetonato)cobalt as a radical, in the gas", "ligands": {"tfac": "trifluoroacetylacetonato"}, "about": "Each species is calculated as one uncharged molecule in vacuum, in its lowest form found, whatever its form in a real solid, liquid or vapour. Molecules are chosen to fill series, and some have never been made.", "series": ["Loss of tfac from M(tfac)3 as a radical, in the gas", "Loss of X from CoX3 as a radical, in the gas"], "method": {"program": "The DFT code, in Gaussian basis sets, with all electrons and scalar relativity (X2C).", "structures": "Shapes, conformers and spins were searched with the learned potential OrbMol-v2. The lowest few of each spin were then relaxed in PBE0-D3(BJ), which also gave the harmonic vibrations. That used x2c-TZVPPall on C and H, and the energies' basis on other atoms.", "energies": "Single points on those structures, each with a search for lower electronic states, in x2c-TZVPPall (quadruple zeta from K on) with added diffuse functions, and with no counterpoise correction. Open shells are unrestricted, and so is a singlet where that lowers it. Each species has the spin that is lowest in ωB97M-V, which is the main method. ωB97M(2) is a double hybrid. Its second-order term can fail badly for a partly filled d shell, above all in the first row.", "thermal_terms": "An ideal gas at 1 bar, of rigid rotors with PBE0-D3(BJ)'s unscaled harmonic vibrations. The entropy of modes under about 100 cm⁻¹ is damped by Grimme's formula. Only one conformer counts, so entropies and free energies of floppy molecules are rough. All the methods share these terms, and the spin–orbit shift.", "charges_and_bond_orders": "Intrinsic charges and spin populations come from the DFT code's own form of intrinsic atomic orbitals, and bond orders are Wiberg–Mayer indices in similar orbitals.", "spin_orbit_coupling": "Only degenerate radicals' first-order lowering is counted, from their PBE0 orbitals, or for a free atom from the DFT code's built-in PBE atom."}, "check_against_measurements": "This reaction counts as unchecked, as the check had too few cases like it. On 30 measured transition metals' bond enthalpies (nearly all to F, Cl or methyl, and none of them to Zr or Hf), ωB97M-V is off by a mean of 18 kJ/mol (4.8%), and passes the marks that were set beforehand.", "check_of_the_search": "Of 139 random reactions that were searched again, with 2.5 times the effort and other random starts, 0 of 263 species and 2 of 32 saddles came out over 4 kJ/mol lower. The largest fall in a barrier was 41 kJ/mol (13%). The reaction enthalpies moved by a mean of 0.1 kJ/mol (0.04%). That leaves out 1 whose repeat hadn't ended.", "doubts": ["Some of these results are doubtful; see the notes after them."], "products_less_reactants": {"enthalpy_at_298_K_kJ_per_mol": {"ωB97M-V": 186.6, "PBE0-D3(BJ)": 162.1, "r²SCAN-D4": 259.1, "ωB97M(2)": 265.4}, "agreement": "The 4 values agree on its sign. They span 103 kJ/mol, or 55% of ωB97M-V's.", "its_parts_kJ_per_mol": {"ωB97M-V electronic energy": 202.1, "spin–orbit shift": 0.0, "PBE0-D3(BJ) zero-point energy": -19.9, "heating to 298 K": 4.4}, "PBE0-D3(BJ)_entropy_at_298_K_J_per_mol_K": 260, "ωB97M-V_Gibbs_energy_at_1_bar_kJ_per_mol": {"298 K": 109, "500 K": 55, "700 K": 1}, "D3(BJ)_dispersion's_part_of_PBE0's_value_kJ_per_mol": 27.8}, "the_broken_bond_in_PBE0-D3(BJ)": {"ligand": "tfac", "binds": "by 2 of its 2 possible donor atoms", "distances_Å": {"Co–O": [1.873, 1.874]}, "sum_of_those_bonds'_orders": 0.8, "ligand's_intrinsic_charge_e": -0.45, "ligand's_Bader_charge_e": -0.53, "electronic_energy_to_part_the_unrelaxed_fragments_kJ_per_mol": 326, "their_relaxation_afterwards_kJ_per_mol": {"the rest": -95, "the ligand": -54}}, "ceilings_on_the_rate": {"method": "A rough ceiling, as no path was searched: the equilibrium constant, times the rate at which the two products would rejoin if every collision of hard spheres 5 Å across did so, and at most kT/h. A barrier to rejoining, a change of spin or the need to line up makes the real rate lower, perhaps by powers of ten. It's the forward rate alone, in the high-pressure limit, so a small molecule at a reactor's pressure can be far slower, and a surface far faster. The rates aren't checked against measurements, and an error of 10 kJ/mol changes one 8-fold at 300 °C. The methods share their entropies, whose error can be tenfold too, and isn't in the spread.", "200 °C": {"log10_of_the_rate_per_s": {"ωB97M-V": 2.7, "PBE0-D3(BJ)": 5.4, "r²SCAN-D4": -5.3, "ωB97M(2)": -6.0}, "spread_across_methods_in_powers_of_ten": 11.4, "in_ωB97M-V": {"set_by": "the products' parting", "ΔH_kJ_per_mol": 186, "log10_of_the_prefactor_of_exp(−ΔH/RT)_per_s": 23.3}}, "300 °C": {"log10_of_the_rate_per_s": {"ωB97M-V": 6.3, "PBE0-D3(BJ)": 8.5, "r²SCAN-D4": -0.3, "ωB97M(2)": -0.9}, "spread_across_methods_in_powers_of_ten": 9.4, "in_ωB97M-V": {"set_by": "the products' parting", "ΔH_kJ_per_mol": 186, "log10_of_the_prefactor_of_exp(−ΔH/RT)_per_s": 23.2}}, "400 °C": {"log10_of_the_rate_per_s": {"ωB97M-V": 8.8, "PBE0-D3(BJ)": 10.7, "r²SCAN-D4": 3.2, "ωB97M(2)": 2.7}, "spread_across_methods_in_powers_of_ten": 8.0, "in_ωB97M-V": {"set_by": "the products' parting", "ΔH_kJ_per_mol": 185, "log10_of_the_prefactor_of_exp(−ΔH/RT)_per_s": 23.2}}}, "species": [{"species": "Co(tfac)3", "name": "tris(trifluoroacetylacetonato)cobalt", "formula": "C15H12CoF9O6", "spin": "singlet", "spins_tried": ["singlet", "triplet", "quintet"], "starts_relaxed": {"by the learned potential": 46, "by DFT, until clearly higher": 6}, "in_PBE0-D3(BJ)": {"bonds_to_the_centre": [{"ligand": "tfac", "count": 3, "binds": "by 2 of its 2 possible donor atoms", "distances_Å": {"Co–O": [1.873, 1.874]}, "sum_of_those_bonds'_orders": 0.8, "ligand's_intrinsic_charge_e": -0.45}], "angles_degrees": {"O–Co–O": [87, 88, 89, 96, 174, 175]}, "centre's_charge_e": {"intrinsic": 1.35, "Bader": 1.58}, "dipole_moment_D": 3.73, "highest_filled_level_eV": -7.25, "orbital_gap_eV": 5.09, "zero_point_energy_kJ_per_mol": 720.7, "entropy_at_298_K_J_per_mol_K": 813, "strongest_harmonic_infrared_bands_[cm⁻¹,km/mol]": [[1197, 645], [1223, 544], [1344, 889], [1587, 525], [1681, 1528]], "atoms_Å": "Co 0.000 0.000 0.000; F -3.505 -1.494 -2.512; C -3.691 -1.410 -1.194; F -4.449 -2.444 -0.823; F -4.374 -0.293 -0.944; C -2.341 -1.380 -0.467; O -1.648 -0.384 -0.803; C -2.033 -2.385 0.422; C -0.795 -2.443 1.087; C -0.521 -3.568 2.031; O 0.129 -1.599 0.969; H -2.754 -3.166 0.599; H -1.181 -4.416 1.860; H 0.521 -3.874 1.949; H -0.677 -3.204 3.050; F 5.052 0.713 0.693; C 3.841 0.923 1.214; F 3.820 0.374 2.427; F 3.682 2.240 1.353; C 2.718 0.343 0.344; O 1.582 0.551 0.839; C 3.044 -0.310 -0.825; C 2.068 -0.875 -1.662; C 2.486 -1.570 -2.919; O 0.829 -0.847 -1.451; H 4.082 -0.398 -1.103; H 2.036 -2.564 -2.949; H 3.567 -1.650 -3.006; H 2.094 -1.014 -3.773; F -1.434 2.025 3.811; C -2.203 2.174 2.733; F -2.694 3.414 2.750; F -3.230 1.329 2.839; C -1.403 1.874 1.459; O -0.943 0.703 1.457; C -1.276 2.852 0.498; C -0.550 2.648 -0.687; C -0.447 3.755 -1.687; O 0.033 1.580 -1.006; H -1.738 3.811 0.665; H -0.778 4.707 -1.280; H -1.068 3.501 -2.549; H 0.582 3.835 -2.038"}}, {"species": "Co(tfac)2", "name": "bis(trifluoroacetylacetonato)cobalt", "formula": "C10H8CoF6O4", "spin": "quartet", "⟨S²⟩_in_ωB97M-V": 3.758, "spins_tried": ["doublet", "quartet"], "electronic_energies_of_other_low_spins_over_this_one_kJ_per_mol": {"doublet": {"ωB97M-V": 40.9, "PBE0-D3(BJ)": 51.2, "r²SCAN-D4": 17.3, "ωB97M(2)": 10.3}}, "starts_relaxed": {"by the learned potential": 66, "by DFT, until clearly higher": 6}, "in_PBE0-D3(BJ)": {"bonds_to_the_centre": [{"ligand": "tfac", "count": 2, "binds": "by 2 of its 2 possible donor atoms", "distances_Å": {"Co–O": [1.932, 1.932]}, "sum_of_those_bonds'_orders": 0.61, "ligand's_intrinsic_charge_e": -0.68}], "angles_degrees": {"O–Co–O": [96, 116, 117, 118]}, "centre's_charge_e": {"intrinsic": 1.37, "Bader": 1.42}, "centre's_intrinsic_spin_population": 2.72, "dipole_moment_D": 4.14, "highest_filled_level_eV": -7.36, "orbital_gap_eV": 5.18, "zero_point_energy_kJ_per_mol": 474.2, "entropy_at_298_K_J_per_mol_K": 656, "strongest_harmonic_infrared_bands_[cm⁻¹,km/mol]": [[1196, 459], [1221, 399], [1337, 750], [1585, 504], [1663, 1017]], "atoms_Å": "Co 0.000 0.000 0.000; F 1.680 0.828 -4.856; C 0.718 1.120 -3.977; F 0.694 2.444 -3.827; F -0.445 0.745 -4.512; C 0.920 0.434 -2.618; O 0.010 0.721 -1.793; C 2.020 -0.387 -2.446; C 2.315 -1.078 -1.255; C 3.539 -1.936 -1.195; O 1.616 -1.038 -0.204; H 2.695 -0.505 -3.279; H 3.244 -2.958 -0.950; H 4.098 -1.932 -2.127; H 4.178 -1.585 -0.383; F 0.402 2.157 4.038; C -0.767 2.312 3.414; F -1.728 2.292 4.342; F -0.776 3.518 2.848; C -0.944 1.222 2.347; O -0.039 1.255 1.468; C -2.019 0.359 2.452; C -2.289 -0.685 1.544; C -3.491 -1.548 1.764; O -1.588 -0.963 0.533; H -2.694 0.493 3.282; H -3.178 -2.592 1.804; H -4.030 -1.291 2.673; H -4.159 -1.447 0.906"}}, {"species": "tfac", "name": "the neutral radical of the trifluoroacetylacetonato ligand", "formula": "C5H4F3O2", "smiles": "CC(=O)C=C([O])C(F)(F)F", "spin": "doublet", "⟨S²⟩_in_ωB97M-V": 0.773}], "notes_on_the_results": {"doubts": ["Without the double hybrid the functionals' values of the reaction energy still span 97 kJ/mol, and no CCSD(T) decides between them."]}, "run_times": ["search over shapes, conformers and spins, with the learned potential OrbMol-v2, 3 runs (14 to 43 atoms): 53 to 826 s each on 4 vCPUs (AMD EPYC).", "PBE0-D3(BJ) relaxations and vibrations, in the DFT code (43 atoms): 3,895 s on 32 vCPUs (AMD EPYC).", "single points in four functionals, with PBE0's charges and bond orders, in the DFT code (43 atoms): 1,525 s on 32 vCPUs (AMD EPYC).", "PBE0-D3(BJ) relaxations and vibrations, in the DFT code (29 atoms): 6,614 s on 16 vCPUs (AMD EPYC).", "single points in four functionals, with PBE0's charges and bond orders, in the DFT code, 2 runs (29 atoms): 791 to 1,313 s each on 16 vCPUs (AMD EPYC).", "PBE0-D3(BJ) relaxations and vibrations, in the DFT code (14 atoms): 89 s on 8 vCPUs (AMD EPYC).", "single points in four functionals, with PBE0's charges and bond orders, in the DFT code (14 atoms): 87 s on 8 vCPUs (AMD EPYC).", "PBE0-D3(BJ) single points of the two unrelaxed fragments, in the DFT code (29 atoms): 61 s on 16 vCPUs (AMD EPYC)."]}